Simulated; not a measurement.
{"formula": "Ba3Pt7In2", "space_group": "R-3m", "property": "electric field gradients and quadrupole couplings", "method": {"name": "r²SCAN", "program": "dft", "known_error": "These runs use's own PAW data, which differ from the ground state's."}, "notes": ["The gradients are for atoms at rest. Vzz is the tensor's principal value of largest size. A coupling is the size of eQVzz/h, for the isotope's tabulated quadrupole moment Q (Stone, IAEA, INDC(NDS)-0833, 2021). A site's number counts its element's sites in the structure's order.", "Spin–orbit coupling is left out, which can move the gradients at and beside Pt and In. In our tests it moved some heavy elements' by next to nothing, and Bi's in Bi₂Se₃ by over half."], "values": {"sites": {"Ba1": {"Vzz_1e21_V_per_m2": 7.52, "asymmetry": 0.0, "isotope": "137Ba", "quadrupole_coupling_size_MHz": 42.9, "highest_NQR_line_MHz": 21.5}, "Ba2": {"Vzz_1e21_V_per_m2": null}, "Pt1": {"Vzz_1e21_V_per_m2": -21.4, "asymmetry": 0.0, "Vzz_axis": "along c"}, "Pt2": {"Vzz_1e21_V_per_m2": -20.1, "asymmetry": 0.22, "Vzz_axis": "at 39° to its shortest bond (to In)"}, "In": {"Vzz_1e21_V_per_m2": -14.4, "asymmetry": 0.0, "isotope": "115In", "quadrupole_coupling_size_MHz": 269, "highest_NQR_line_MHz": 44.8}}}, "structure": {"cell": {"a": 5.814, "c": 26.578}, "sites": [["Ba", "3a", 0, 0, 0], ["Ba", "6c", 0, 0, 0.141], ["Pt", "3b", 0, 0, 0.5], ["Pt", "18h", 0.1632, 0.8368, 0.4144], ["In", "6c", 0, 0, 0.3314]], "relaxed_in": "r²SCAN", "starting_structure": "a calculated one from the Alexandria database"}, "ground_state": {"method": "r²SCAN", "program": "dft", "energy_above_hull_meV_per_atom": 33, "magnetic_order": "none"}, "notes_on_the_results": {"notes": ["In 10²¹ V/m², Vzz comes out as −0.11 (asymmetry 0.00) at Ba2. That isn't given as a value, since it changes much with the k-points.", "By Löwdin's projections in the DFT code, Pt1's d orbitals hold 9.06 electrons, and dxy + dx²−y² − (dxz + dyz)/2 − dz² is +0.14, with z along the axis of Vzz; Pt2's d orbitals hold 9.08 electrons, and dxy + dx²−y² − (dxz + dyz)/2 − dz² is +0.12, with z along the axis of Vzz. These counts move charge from anions to cations, so they compare only between sites with like neighbours, and to about 0.03 electron. A positive imbalance makes Vzz more positive, but uneven p orbitals, which aren't counted, often outweigh it.", "The gradient at Pt1 and Pt2 is what is left of large parts that cancel.", "At Ba1 and In, a coarser mesh of k-points may change the gradient by up to a quarter, or by 0.04 × 10²¹ V/m² where it is small.", "We haven't compared a gradient at Pt1 and Pt2 with measurement, so the known error doesn't cover it."]}, "run_times": {"this_property": ["r²SCAN single point with electric field gradients (12 atoms, 864 k-points): 52 s on 4 vCPUs (Intel Xeon).", "r²SCAN single point with electric field gradients on a coarser k-mesh as a check (12 atoms, 392 k-points): 27 s on 4 vCPUs (Intel Xeon).", "r²SCAN single point (12 atoms, 392 k-points): 48 s on 4 vCPUs (Intel Xeon).", "Together these used 8.5 vCPU-minutes."]}}